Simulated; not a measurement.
{"formula": "Mg2Si2AsP3", "space_group": "C2", "property": "Pockels effect", "method": {"name": "r²SCAN perturbation theory for χ⁽²⁾, the Raman tensors, the Born charges and the vibrations at Γ, in a clamped cell at 0 K and at low optical frequency", "program": "The DFT code, with our own scripts for combining those by Veithen, Gonze and Ghosez's formula", "known_error": "In our tests on ten bulk crystals with gaps over 1.5 eV in r²SCAN, a main entry was typically 16% from the measured one and 0.6 to 1.3 times it, but three or four times off against films of AlN and GaN, and other entries were rougher."}, "notes": ["r is in Voigt's notation, with x along a, y along b and z normal to both. Symmetry gives the entries that aren't listed, and all change sign in the inverted crystal.", "Each largest value is over all polarisations of the light and directions of the field. The field's sense, which isn't given, is the one that makes r positive, and its parts' signs follow that.", "A field E changes the refractive index n by −n³rE/2.", "The electrons' and the ions' parts are given for the six largest entries only.", "The remaining notes are on the crystal's structure and ground state.", "The gap in r²SCAN is typically 20 to 30% too narrow, by our tests."], "caution": "Some of these results are doubtful; see the notes after them.", "values": {"largest_r_pm_per_V": 2.93, "largest_n3r_pm_per_V": 66.1, "largest_n3r_over_the_permittivity_along_the_field_pm_per_V": 6.41, "of_the_largest_r": {"light_polarised": "at θ = 39° from z and φ = 67° from x", "field": "at θ = 41° from z and φ = 66° from x", "electrons_part_pm_per_V": 3.25, "ions_part_pm_per_V": -0.32, "clamped_permittivity_along_the_field": 10.3, "vibrations_that_give_most": [{"frequency_cm-1": 425, "part_pm_per_V": -0.12, "kinetic_energy": "48% on P and 46% on Si"}, {"frequency_cm-1": 314, "part_pm_per_V": 0.08, "kinetic_energy": "41% on Mg, 41% on P and 18% on Si"}, {"frequency_cm-1": 342, "part_pm_per_V": -0.06, "kinetic_energy": "53% on P and 41% on Mg"}]}, "r_pm_per_V": {"r32": 2.05, "r43": 1.99, "r61": -1.94, "r12": -1.86, "r41": 1.48, "r52": 1.45, "r63": 1.41, "r22": 0.29}, "electrons_parts_pm_per_V": {"r32": 2.24, "r43": 2.3, "r61": -2.23, "r12": -2.18, "r41": 1.66, "r52": 1.57}, "ions_parts_pm_per_V": {"r32": -0.19, "r43": -0.31, "r61": 0.29, "r12": 0.32, "r41": -0.18, "r52": -0.12}, "refractive_indices_for_light_polarised": {"along b": 2.8, "at θ = 31° from z and φ = 180° from x": 2.804, "at θ = 59° from z and φ = 0° from x": 2.862}}, "structure": {"cell": {"a": 11.772, "b": 5.751, "c": 5.789, "beta": 118.86}, "sites": [["Mg", "4c", 0.129, 0, 0.8723], ["Si", "4c", 0.127, 0.512, 0.3821], ["As", "2a", 0, 0.2939, 0], ["P", "2b", 0, 0.7171, 0.5], ["P", "4c", 0.2502, 0.2594, 0.7063]], "relaxed_in": "r²SCAN", "starting_structure": "a calculated one from the Open Quantum Materials Database"}, "ground_state": {"method": "r²SCAN", "program": "dft", "energy_above_hull_meV_per_atom": 3, "magnetic_order": "none"}, "notes_on_the_results": {"notes": ["The electrons' response keeps r²SCAN's own gap, which is about 1.6 eV on its k-mesh, though a mesh can miss the band edges. The cell is clamped, as above its acoustic resonances, so the part that a piezoelectric strain adds is left out.", "The product n³r is largest for about the same light and field as r.", "The ratio of n³r to the clamped permittivity along the field is largest for about the same light and field as r.", "The k-points, the basis and the real-space grids leave an error of up to about 25% of the largest entry of χ⁽²⁾ or of the Raman tensors. That is the program's own bound, whose part from the k-points was 2 to 25 times the true error in our tests."]}, "run_times": {"this_property": ["r²SCAN DFPT Raman tensors and χ⁽²⁾ with their ground state, 2 runs (8 atoms, 6×6×6 k-mesh for the field's response in a reduced basis): 4.2 min (6×6×6 k-mesh) and 5.4 min (4×4×4 k-mesh) on 16 vCPUs (AMD EPYC).", "r²SCAN DFPT Γ-point phonons, permittivity and Born charges with their ground state (8 atoms, 96 k-points, 512-point k-mesh for the field's response in a reduced basis): 3.5 min on 16 vCPUs (AMD EPYC).", "Together these used 3.5 vCPU-hours."]}}